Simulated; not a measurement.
{"formula": "Ba2Au6InSi", "space_group": "R-3m", "property": "Bader charges", "method": {"name": "r²SCAN, with Bader's analysis of the density", "program": "our DFT code", "known_error": "In our tests on over 100 crystals, our DFT code's and VASP's mean charges of an element differed by 0.01 e in the median, and by about 0.3 e at most, in perchlorates, where our DFT code's match a calculation with all the electrons."}, "notes": ["A Bader charge is not an oxidation state: in a salt it's usually smaller, and in an alloy it also counts how the atoms share the space.", "Our own script averages the atoms' charges, and gives any maximum of the density on a bond between two like atoms of a non-metal or metalloid to those atoms.", "Electrons between the atoms, as in an electride, count as an atom's unless the density has a maximum there.", "The values leave out spin–orbit coupling."], "values": {"mean_charges_e": {"Ba": 1.4, "Au": -0.76, "In": 0.5, "Si": 1.26}, "mean_basin_volumes_Å3": {"Ba": 28.4, "Au": 27.0, "In": 20.6, "Si": 10.6}}, "structure": {"cell": {"a": 6.785, "c": 18.81}, "sites": [["Ba", "6c", 0, 0, 0.2835], ["Au", "18h", 0.1445, 0.8555, 0.1134], ["In", "3a", 0, 0, 0], ["Si", "3b", 0, 0, 0.5]], "relaxed_in": "r²SCAN", "starting_structure": "a calculated one from the Alexandria database"}, "ground_state": {"method": "r²SCAN", "program": "our DFT code", "energy_above_hull_meV_per_atom": 58, "magnetic_order": "none"}, "run_times": {"this_property": ["Our DFT code, r²SCAN single point with Bader charges (10 atoms, 432 k-points): 35 s on 4 vCPUs (AMD EPYC)."]}}